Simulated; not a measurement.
{"property": "migration barrier of a dopant or an impurity", "host": "ZnTe", "host_structure": "zinc-blende", "guest": "Cl", "defect": "interstitial Cl", "charge": -1, "unpaired_electrons": 0, "choice_of_charge": "A rough first look in r²SCAN tried the charges +1 and −1. This one was taken as the lowest of those over part of the gap. It needn't be the stable one at a given Fermi level.", "definition": "The highest point of the lowest path that was found on which the guest can travel without end in at least one direction, counted from the defect's lowest form (a form is a relaxed local minimum), at a fixed charge and spin. As for diffusion in equilibrium, the path needn't pass through that form, though a guest that starts there has to get out of it first. The guest may take a host atom's site while that atom stays beside it (within 3.3 Å for the lowest form, unless the path has a lower one, and about 4.7 Å on the way, or 0.3 Å more in the larger cell). It leaves out the energy to form the defect, and any trapping at others.", "method": "Plane-wave PAW DFT in our DFT code, on the host's r²SCAN lattice, with the supercell fixed and all atoms free. Forms were relaxed from many starts and joined by climbing-image elastic bands, in r²SCAN at 420 eV, in 64 sites with 2×2×2 k-points. The search then went on from its low forms and hops in 128 sites with one mean-value k-point. In all it took 36 relaxations and 7 bands in r²SCAN. r²SCAN's barrier is from single points on the deciding structures, at 520 eV with 2×2×2 k-points. HSE06's adds to each of those the change from r²SCAN to HSE06 in the 64-site cell, where both relaxed the forms and the bands. HSE06 had no search of its own. The barrier has no spin polarisation. Single points at 420 eV, with the searches' k-points, then tested the lowest form and the highest saddle against r²SCAN's triplet and, if that lay under 2.5 eV above, against a start with opposite spins. Warnings about magnetism can come from those. A charged cell has a uniform background, and no correction, which would nearly cancel in a barrier. There is no zero-point, thermal, spin–orbit or added dispersion term.", "known_errors": "Against measured barriers of interstitials, r²SCAN missed 13 in covalent semiconductors, mostly silicon, by 0.11 eV on average (at worst 0.75 too low); 5 of H, Li and He in TiO₂, SnO₂ and In₂O₃ by 0.42 eV on average (at worst 1.15 too low); and 10 loosely measured ones, most in nitrides, by 0.43 eV on average (at worst 1.15 too low). HSE06 did about as well. None was of a halogen or in HfO₂, ZrO₂ or Al₂O₃, and a measured barrier can include trapping or be along a harder direction. The search can miss a lower form or path. A second one, with other random starts and twice the effort, moved 3 of 97 barriers by over 0.1 eV. VASP, on the same structures, came within 0.02 eV of 18 r²SCAN barriers of closed-shell defects in hosts with a gap, on average, and 0.11 at worst.", "migration_barrier_eV": {"r2SCAN": 1.08, "HSE06": 1.03}, "r2SCAN_barrier_is_for_travel": "in all three dimensions", "directions": {"about": "These are r²SCAN's as relaxed, and those by extent count from form A. Directions and planes are in the conventional cell, and stand for their equivalents, which together may span more dimensions than one path does. All but the lowest had a lighter search, and so are upper bounds.", "r2SCAN_barriers_by_extent_of_travel_eV": {"in all three dimensions": 1.08}}, "path": {"about": "Structures and energies here are r²SCAN's as relaxed, before the final single points, and energies count from form A. A letter stands for all of a form's copies by symmetry, and a hop may be taken either way. Up to five of the lowest forms are listed, with those on the path. Other atoms than those named may lie well off their sites.", "forms": {"A": {"r2SCAN_energy_eV": 0.0, "is": "Cl between the sites. Nearest to the guest are 4 Zn at 2.53 to 2.55 Å."}}, "hops": [{"hop": 1, "between": ["A", "A"], "largest_moves": "Cl by 4.3 Å", "r2SCAN_energies_along_it_eV": [0.0, 0.1, 0.46, 0.76, 1.01, 1.08, 1.01, 0.79, 0.45, 0.17, 0.0], "is_the_highest": true}], "a_sequence_of_hops_that_repeats": [1], "at_the_highest_saddle": "Nearest to the guest are 1 Zn at 2.35 Å and 2 Te at 2.93 Å."}, "r2SCAN_as_relaxed_by_sites_in_the_supercell_eV": {"64": 1.09, "128": 1.08, "64, for the larger cell's form and saddle": 1.09}, "structures": {"about": "The cells are the host's r²SCAN ones. The atoms are those within 4.5 Å of the guest, in Å from it, as r²SCAN relaxed them. The saddle needn't lie beside the lowest form.", "space_group": "F-43m (216)", "conventional_cell_ang": [[6.114, 0.0, 0.0], [0.0, 6.114, 0.0], [0.0, 0.0, 6.114]], "supercell_ang": [[0.0, 12.227, 12.227], [12.227, 0.0, 12.227], [12.227, 12.227, 0.0]], "lowest_form": ["Cl 0.00 0.00 0.00", "Zn 1.46 1.46 -1.46", "Zn 1.47 -1.47 1.47", "Zn -1.47 1.47 1.48", "Zn -1.47 -1.48 -1.47", "Te 3.24 0.00 0.00", "Te -0.01 3.24 0.01", "Te -0.01 -0.01 -3.24", "Te -0.01 0.00 3.24", "Te -0.01 -3.24 0.00", "Te -3.24 0.00 0.00"], "highest_saddle": ["Cl 0.00 0.00 0.00", "Zn 0.06 -2.35 0.01", "Te -1.84 -1.24 1.91", "Te 1.91 -1.24 -1.84", "Zn 0.12 0.43 -2.94", "Zn -2.98 0.43 0.16", "Te -1.60 2.07 -1.56", "Zn 3.03 0.42 -0.06", "Te 1.60 2.04 1.64", "Zn -0.10 0.42 3.06", "Zn 0.01 3.48 0.04"]}, "warnings_in_any_run_including_those_set_aside": {"cutoff_below_recommended": "The cutoff of 420 eV is below the recommended 500 eV.", "lost_moment": "An atom or the cell lost its initial magnetic moment."}, "run_times": ["a first look at one charge, with several r²SCAN relaxations side by side, in our DFT code (65 atoms): 1,568 s on 16 vCPUs (AMD EPYC).", "a stretch of the search, which is many r²SCAN relaxations and elastic bands, in our DFT code, 3 runs (65 to 129 atoms): 470 to 6,527 s each on 16 vCPUs (AMD EPYC, Intel Xeon).", "r²SCAN single point, in our DFT code, 2 runs (65 atoms): 87 to 105 s each on 16 vCPUs (AMD EPYC).", "r²SCAN single point, at the higher cutoff and on the finer mesh, in our DFT code, 2 runs (129 atoms): 236 to 243 s each on 16 vCPUs (AMD EPYC).", "relaxations in r²SCAN and then in HSE06, in our DFT code (65 atoms): 390 s on 16 vCPUs (AMD EPYC).", "elastic bands in r²SCAN and then in HSE06, with their ends' relaxations, in our DFT code (65 atoms): 1,185 s on 32 vCPUs (AMD EPYC).", "HSE06 single point, in our DFT code (65 atoms): 339 s on 16 vCPUs (AMD EPYC).", "r²SCAN single points that test a closed shell against spin-polarised states, in our DFT code (129 atoms): 514 s on 16 vCPUs (AMD EPYC).", "r²SCAN and HSE06 single points that test a closed shell against spin-polarised states, in our DFT code, 2 runs (65 atoms): 2,058 to 2,166 s each on 16 vCPUs (AMD EPYC)."]}